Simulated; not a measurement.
{"formula": "Tl2BaCr2O8", "space_group": "R-3m", "property": "refractive index and optical absorption", "method": {"name": "r²SCAN by independent particles, moved to HSE06's gap, without excitons, local fields, phonons or spin–orbit coupling", "program": "dft", "known_error": "In our tests on 54 crystals with direct gaps over 1.2 eV, it missed the refractive index measured below the gap by 3% on average, while Abbe numbers were about a quarter too high, and absorption near the edge was often only half the measured."}, "notes": ["If p, d or f levels of Tl form a band edge, spin–orbit coupling mixes them, which can brighten a weak or forbidden transition, though not one that parity forbids, and can shrink the spread between polarisations.", "The chromate ion also absorbs light below this gap, by an excitation within the ion, so the gap is no edge of absorption. The onsets and the Abbe number are then too high, and the index too low.", "The onsets share the error of HSE06's gap. We have no test on chromates, and in our tests on 35 oxides of other early transition metals with wide gaps, HSE06 lay 1.0 eV above the measured edge of absorption on average.", "Coordinates of k are in the reciprocal axes of the conventional cell.", "The remaining notes are on the crystal's structure and ground state.", "In a chromate or an alkali metal's vanadate, the gap in r²SCAN can be too wide, as four were by 15 to 23% in our tests."], "values": {"refractive_index_at_long_wavelengths": 2.19, "electronic_permittivity": 4.81, "refractive_index_at_589_nm": 2.3, "refractive_index_at_589_nm_by_polarisation": {"across c": 2.31, "along c": 2.27}, "birefringence_at_long_wavelengths": 0.024, "birefringence_at_589_nm": 0.043, "abbe_number": 14, "onset_of_direct_absorption_at_1_per_μm_eV": 3.59, "onset_above_band_gap_eV": 0.04, "onset_of_direct_absorption_at_10_per_μm_eV": 3.69, "direct_absorption_at_589_nm_per_μm": 0, "efficiency_of_an_ideal_solar_cell_0.5_μm_thick_by_direct_absorption_percent": 0.9}, "structure": {"cell": {"a": 5.758, "c": 22.205}, "sites": [["Tl", "6c", 0, 0, 0.2007], ["Ba", "3a", 0, 0, 0], ["Cr", "6c", 0, 0, 0.403], ["O", "6c", 0, 0, 0.3293], ["O", "18h", 0.1556, 0.8444, 0.5724]], "relaxed_in": "r²SCAN", "starting_structure": "a calculated one from the Materials Cloud three-dimensional crystals database, as copied in the data set Massive Atomic Diversity"}, "ground_state": {"method": "r²SCAN", "program": "dft", "energy_above_hull_meV_per_atom": 0, "magnetic_order": "none"}, "notes_on_the_results": {"notes": ["Every transition is moved up by 0.81 eV, which makes the least direct gap 3.59 eV, as in HSE06. The band gap in HSE06 is 3.55 eV, and without phonons nothing is absorbed between the two.", "The transition across r²SCAN's least direct gap, at the zone-boundary point k = (0.5, 0, 0.5), is weak: its Kane energy 2|p|²/m is 0.95 eV, as a mean over polarisations (1.4 across c and 0.00 along c). The first transition at that point whose mean Kane energy is 1 eV or more lies 1.15 eV higher.", "Some polarisation reaches 1 per μm at 3.59 eV, and at 3.78 eV all of them do, a spread of 0.19 eV. By axis, it is first reached at 3.59 eV across c and 3.78 eV along c.", "Up to 11 eV, the mean ε₂, smoothed, has 5 peaks, of which the lowest in energy and the most prominent are 3.4 at 3.9 eV, 6.7 at 4.7 eV, 7.5 at 6.5 eV and 7.8 at 7.7 eV."]}, "run_times": {"this_property": ["HSE06 single point with band energies (13 atoms, 49 k-points, bands at 2 k-points): 41 s on 16 vCPUs (Intel Xeon).", "r²SCAN single point with independent-particle optics, 2 runs (13 atoms, 108 k-points): 14 s (1 k-point for the optics, 38 empty bands) and 8.7 min (59 empty bands) on 4 vCPUs (Intel Xeon).", "Together these used 47 vCPU-minutes."]}}